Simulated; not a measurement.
{"formula": "Hf2Cu", "space_group": "I4/mmm", "property": "relaxed structure and ground state", "method": {"name": "SCAN", "program": "VASP 6.6.1", "in_general": "The crystal is relaxed with density functional theory in VASP, a plane-wave PAW code, using SCAN, a meta-GGA functional, with spin. DFT starts from a learned potential's guess (PET-MAD or PET-OMat) where that lies near the starting structure, and from the starting structure too where the guess goes far. A few collinear magnetic orders are tried wherever a moment survives, and the relaxation keeps the starting symmetry unless such an order lowers it. All this is at 0 K, for perfectly ordered crystals, without zero-point energy, spin–orbit coupling, a Hubbard U or long-range dispersion forces. VASP gives the energies, forces and stresses, and our own optimiser moves the atoms and the cell, with the stress corrected for the finite cutoff."}, "structure": {"cell": {"a": 3.132, "c": 11.006}, "sites": [["Hf", "4e", 0, 0, 0.3443], ["Cu", "2a", 0, 0, 0]], "relaxed_in": "SCAN", "starting_structure": "a measured one from the Crystallography Open Database", "before_relaxation": {"space_group": "I4/mmm", "cell": {"a": 3.17, "c": 11.133}, "sites": [["Hf", "4e", 0, 0, 0.34], ["Cu", "2a", 0, 0, 0]]}}, "values": {"volume_Å3_per_atom": 18.0, "density_g_per_cm3": 12.93, "formation_energy_eV_per_atom": -0.182, "band_gap_eV": 0.0, "magnetic_order": "none"}, "measured": ["Measured at an unlisted temperature: a = 3.170 Å and c = 11.133 Å (Transactions of the Metallurgical Society of AIME 224, 195, 1962; COD 1524980). The relaxed volume is 3.5% smaller. In the measured cell, the relaxed fractional coordinates put every atom within 0.05 Å of its measured place."], "notes_on_the_results": {"notes": ["Relaxed Hf₂Cu: space group I4/mmm, 3 atoms in the primitive cell, 18.00 Å³ per atom, 12.93 g/cm³", "Neighbours: Hf has 4 Cu at 2.80 Å and 9 Hf (4 at 3.04, 4 at 3.13 and 1 at 3.43 Å). Cu has 8 Hf at 2.80 Å and 4 Cu at 3.13 Å [distorted cuboctahedron].", "Formation energy: −0.182 eV per atom, from hcp Hf (space group P6_3/mmc) and fcc Cu (space group Fm-3m).", "Magnetism: no moments. No lower state came from starting with parallel spins.", "Band gap (SCAN): none, so it is a metal. The density of states at the Fermi level, averaged over about 0.1 eV, is 0.42 per eV per atom."]}, "run_times": {"this_calculation": ["VASP, SCAN single point, 3 runs (3 atoms, light settings): from 61 s (400 k-points) to 2.3 min (400 k-points, spin-polarised) on 4 vCPUs (AMD EPYC), summing to 4.5 min.", "The learned potential PET-OMat, finite-difference Hessian to precondition DFT's relaxation, 2 runs (3 atoms): 7 to 12 s each on 4 vCPUs.", "VASP, SCAN relaxation (3 atoms, 400 k-points, 3 steps): 5.3 min on 4 vCPUs (AMD EPYC).", "VASP, SCAN relaxation (3 atoms, 2,304 k-points, 3 steps): 6.0 min on 16 vCPUs (Intel Xeon).", "VASP, SCAN single point with band energies (3 atoms, 800 k-points, bands at 184 k-points): 5.0 min on 4 vCPUs (AMD EPYC).", "Together these used 2.6 vCPU-hours."]}}